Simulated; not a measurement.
{"formula": "Na2Sr2NpO6", "space_group": "C2/m", "property": "electric field gradients and quadrupole couplings", "method": {"name": "r²SCAN+U (U = 1 eV on Np)", "program": "dft", "known_error": "In our tests on 74 crystals, none a known magnet or with a U, 83 quadrupole couplings lay typically 10% from the measured ones, but small ones can be far off, and in four salts with nearly degenerate d orbitals Fe's Mössbauer splittings were mostly 1.6 to 3 times too large."}, "notes": ["The gradients are for atoms at rest. Vzz is the tensor's principal value of largest size. A coupling is the size of eQVzz/h, for the isotope's tabulated quadrupole moment Q (Stone, IAEA, INDC(NDS)-0833, 2021). A site's number counts its element's sites in the structure's order.", "Spin–orbit coupling is left out, which can move the gradients at and beside Np. In our tests it moved some heavy elements' by next to nothing, and Bi's in Bi₂Se₃ by over half.", "The gradients are those of the magnetic state, whose order, uneven filling of the orbitals or slight distortion can give a site a gradient or an asymmetry that the structure's symmetry forbids. Where it makes a site's atoms differ, the largest is given. An NQR line leaves out the hyperfine field of that order, which would split it.", "The remaining notes are on the crystal's structure and ground state.", "The ground state's moments on neptunium are the spins alone, without the orbital moments that spin–orbit coupling brings. The real moments on neptunium, and their order, may be quite different, or they may vanish.", "With spin–orbit coupling a gap in r²SCAN+U is usually too narrow, so it needn't be nearer the real one than the gap without.", "r²SCAN+U can choose the wrong magnetic order, or give one to a crystal that really has none."], "caution": "The crystal's structure or ground state is in some doubt; see the notes after the results.", "values": {"sites": {"Na": {"Vzz_1e21_V_per_m2": -1.67, "asymmetry": 0.35, "Vzz_axis": "towards a neighbouring O", "isotope": "23Na", "quadrupole_coupling_size_MHz": 4.19, "highest_NQR_line_MHz": 2.14}, "Sr": {"Vzz_1e21_V_per_m2": 7.54, "asymmetry": 0.26, "isotope": "87Sr", "quadrupole_coupling_size_MHz": 55.6, "highest_NQR_line_MHz": 9.22}, "Np": {"Vzz_1e21_V_per_m2": null}, "O1": {"Vzz_1e21_V_per_m2": 1.86, "asymmetry": 0.24, "isotope": "17O", "quadrupole_coupling_size_MHz": 1.15, "highest_NQR_line_MHz": 0.341}, "O2": {"Vzz_1e21_V_per_m2": 2.9, "asymmetry": 0.39, "isotope": "17O", "quadrupole_coupling_size_MHz": 1.79, "highest_NQR_line_MHz": 0.522}}}, "structure": {"cell": {"a": 6.278, "b": 10.617, "c": 5.862, "beta": 106.34}, "sites": [["Na", "4g", 0, 0.1464, 0], ["Sr", "4h", 0, 0.3377, 0.5], ["Np", "2c", 0, 0, 0.5], ["O", "4i", 0.2144, 0, 0.292], ["O", "8j", 0.1882, 0.1463, 0.6982]], "relaxed_in": "r²SCAN+U (U = 1 eV on Np)", "starting_structure": "a calculated one from the Alexandria database"}, "ground_state": {"method": "r²SCAN+U", "program": "dft", "energy_above_hull_meV_per_atom": 86, "magnetic_order": "ferromagnetic", "kind_of_order_is_decided_in_this_method": false}, "notes_on_the_results": {"notes": ["In 10²¹ V/m², Vzz comes out as +29.5 (asymmetry 0.80) at Np. That isn't given as a value, since the f shell may be partly filled, and this calculation can't be relied on for which of its orbitals are filled.", "The remaining notes are on the crystal's structure and ground state.", "The magnetic order is undecided, since the lowest states are too close to rank with confidence.", "The gap depends on the order: in r²SCAN+U and on the same k-points, another state, with opposed spins and no net moment, has a gap that is 0.08 eV wider.", "The electrons with a U may settle in several states, and this is the lowest that a search found in this cell."]}, "run_times": {"this_property": ["r²SCAN+U single point with electric field gradients (11 atoms, 192 k-points, spin-polarised): 17 s on 16 vCPUs (Intel Xeon)."]}}